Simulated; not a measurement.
{"formula": "Mg2MnCo5B2", "space_group": "Pbam", "property": "relaxed structure and formation energy", "method": {"name": "r²SCAN", "program": "dft", "known_error": "On magnetic metals in our tests, it missed measured formation enthalpies by 0.08 eV per atom and volumes by 2% on average. Its competing phases and elements may have used any of our builds. Put on one zero, their energies agreed within 0.13 meV per atom in nine of ten, but about one magnetic run in fifty ended in another state."}, "notes": ["A learned potential took the relaxation's first steps, and DFT finished it. No distortion of lower symmetry was looked for, except any that an order of spins or orbitals brings, so the crystal may be unstable against one.", "The hull is built from a list of measured and predicted phases of these elements, in the same method. Most of those were relaxed by a learned potential and then loosely by DFT, which in a few left the potential's cell as it was.", "In our tests the cohesive energies of 22 transition metals missed by 0.4 eV per atom on average, and a compound carries its elements' errors in proportion.", "The states at the Fermi level are averaged over about 0.1 eV.", "A label such as Co1 counts that element's sites, in the structure's order.", "Our list of phases has no other structure of this formula, so none was compared.", "r²SCAN puts the magnetic metals Cr, Fe and Co too low in energy beside many of their compounds, so one that has been made can seem unstable, most of all where that element is among its competing phases. In our tests, the formation energies of CoSb, Co₂P, Zr₂Co, HfCo₂, FeGe, FeSi and Cr₃Si lay about 0.1 to 0.2 eV per atom above measured ones, but those of Pt's alloys with Cr or Fe (CrPt₃, FePt, FePt₃ and Fe₃Pt) lay about as far below.", "r²SCAN can give a metal moments that are too large, or that the real one lacks, and can choose the wrong order."], "values": {"formation_energy_eV_per_atom": -0.094, "energy_above_hull_meV_per_atom": 83, "cohesive_energy_eV_per_atom": 4.36, "band_gap_eV": 0.0, "states_at_fermi_level_per_eV_per_atom": 0.59, "unenhanced_sommerfeld_coefficient_mJ_per_K2_per_mol_of_atoms": 1.4, "density_g_per_cm3": 6.45, "volume_Å3_per_atom": 10.8, "magnetic_order": "antiferromagnetic", "kind_of_order_is_decided_in_this_method": true, "net_moment_μB_per_formula_unit": 0.0, "dimensions_of_bonding": 3, "is_polar": false, "nearest_neighbours_Å": {"Co–B": 2.02, "Mg–B": 2.48, "Mn–Co": 2.48}, "neighbours": {"Mg": "3 B (1 at 2.48, 1 at 2.63 and 1 at 2.69 Å), 10 Co at 2.61 to 2.72 Å, 2 Mg at 2.84 Å and 1 Mn at 3.04 Å", "Mn": "8 Co at 2.48 Å, 2 Mn at 2.84 Å and 2 Mg at 3.04 Å", "Co1": "4 B at 2.07 Å, 4 Co (2 at 2.47 and 2 at 2.52 Å) and 4 Mg at 2.61 Å", "Co2": "2 B at 2.02 Å (89° apart), 3 Co (1 at 2.47, 1 at 2.59 and 1 at 2.68 Å), 2 Mn at 2.48 Å and 4 Mg (2 at 2.68 and 2 at 2.72 Å)", "Co3": "2 B at 2.02 Å (89° apart), 2 Mn at 2.48 Å, 3 Co (1 at 2.52, 1 at 2.59 and 1 at 2.68 Å) and 4 Mg (2 at 2.67 and 2 at 2.70 Å)", "B": "6 Co (4 at 2.02 and 2 at 2.07 Å) and 3 Mg (1 at 2.48, 1 at 2.63 and 1 at 2.69 Å)"}, "lowest_mixture_of_other_formulas": [{"formula": "MgCoB", "space_group": "P2_1/c", "share_of_atoms": 0.3, "formation_energy_eV_per_atom": -0.212, "structure_is_from": "our own calculations"}, {"formula": "MnCoB", "space_group": "Pmma", "share_of_atoms": 0.3, "formation_energy_eV_per_atom": -0.376, "structure_is_from": "Alexandria"}, {"formula": "Co", "share_of_atoms": 0.3}, {"formula": "Mg", "share_of_atoms": 0.1}], "energy_above_that_mixture_meV_per_atom": 83}, "structure": {"cell": {"a": 8.624, "b": 8.825, "c": 2.839}, "sites": [["Mg", "4g", 0.1904, 0.3351, 0], ["Mn", "2a", 0, 0, 0], ["Co", "2d", 0, 0.5, 0.5], ["Co", "4h", 0.0539, 0.7752, 0.5], ["Co", "4h", 0.2202, 0.0809, 0.5], ["B", "4g", 0.1186, 0.6249, 0]], "relaxed_in": "r²SCAN", "before_relaxation": {"source": "a calculated one from the Alexandria database", "space_group": "P4/mbm", "cell": {"a": 8.794, "c": 2.781}, "sites": [["Mg", "4g", 0.1775, 0.6775, 0], ["Mn", "2a", 0, 0, 0], ["Co", "2c", 0, 0.5, 0.5], ["Co", "8j", 0.068, 0.2198, 0.5], ["B", "4g", 0.3779, 0.8779, 0]]}}, "notes_on_the_results": {"notes": ["The crystal's relaxation began in space group P4/mbm with 20 atoms in the primitive cell, and didn't keep that symmetry.", "The formation energy is relative to hcp Mg, antiferromagnetic δ-Mn (lower in r²SCAN than its usual form), ferromagnetic fcc Co (lower in r²SCAN than its usual form) and α-rhombohedral B."]}, "run_times": {"relaxation_and_ground_state": ["The learned potential PET-OMat, first guess at the structure, which DFT may not use (20 atoms): 9 s on 4 vCPUs (AMD EPYC).", "r²SCAN single point (20 atoms, 40 k-points, spin-polarised): 8.0 min on 4 vCPUs (Intel Xeon).", "r²SCAN relaxation, 5 runs (spin-polarised): from 30 s (20 atoms, 162 k-points, 8 steps) to 83 s (40 atoms, 90 k-points, 6 steps) on 16 vCPUs (Intel Xeon), summing to 4.6 min.", "r²SCAN single point, 66 runs (spin-polarised): from 9 s to 1.7 min (both of those: 20 atoms, 224 k-points, light settings) on 16 vCPUs, summing to 48 min.", "r²SCAN single point with band energies (20 atoms, 384 k-points, bands at 315 k-points, spin-polarised): 1.8 min on 16 vCPUs (Intel Xeon).", "Together these used 15 vCPU-hours."]}}